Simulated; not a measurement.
{"formula": "IrSb3", "space_group": "Im-3", "property": "the band gap in LAK, TASK, mTASK or HLE17, semilocal stand-ins for a hybrid", "method": {"name": "a meta-GGA made for gaps, starting from the crystal as relaxed in r²SCAN", "program": "VASP 6.6.1", "settings": {"functional": "HLE17"}, "run_in": "HLE17", "in_general": "Each meta-GGA is self-consistent on the ground state's structure and magnetic order, without spin–orbit coupling. Against measured gaps, our mean signed errors for s–p semiconductors and for insulators over 4.5 eV were: TASK +0.1 and −0.5 eV, mTASK +0.4 and +0.5, LAK −0.2 and −2.4, HLE17 −0.3 and −1.7, and r²SCAN −0.6 and −2.5. All were low for oxides with empty d shells, and TASK averaged −0.7 in oxides and fluorides. VASP gives the levels, and our own scripts find the band edges. Any check in GPAW calls Libxc through a wrapper of our own for LAK and HLE17, and makes some of its PAW files afresh.", "caveats": ["HLE17's authors scaled its exchange and correlation empirically, partly to match semiconductors' measured band gaps, and this crystal may have been among those used."]}, "structure": {"cell": {"a": 9.327}, "sites": [["Ir", "8c", 0.25, 0.25, 0.25], ["Sb", "24g", 0, 0.1534, 0.3397]], "relaxed_in": "r²SCAN", "starting_structure": "a measured one from the Crystallography Open Database"}, "values": {"band_gap_in_HLE17_in_eV": 0, "excess_of_the_least_direct_gap_over_the_band_gap_in_HLE17_in_eV": null}, "notes_on_the_results": {"notes": ["Band gap in HLE17, by VASP, on the structure that r²SCAN gave: none, or under 0.05 eV, as the valence and conduction bands touch or nearly do. Both edges are at Γ. The bands cross or nearly do, for instance at Γ. It was run without spin, as the ground state has no moments, so a gap that needs moments, as a Mott insulator's does, would be missed.", "Band gap in r²SCAN itself, by our DFT code in the ground state: 0.36 eV, direct, at Γ."]}, "run_times": {"this_calculation": ["VASP, HLE17 ground state and band-edge search (16 atoms, 4×4×4 k-mesh): 14 min on 16 vCPUs (AMD EPYC)."]}}